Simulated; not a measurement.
{"formula": "LaInSnGe", "space_group": "Pmmm", "property": "electric field gradients and quadrupole couplings", "method": {"name": "r²SCAN", "program": "dft", "known_error": "In our tests on 74 crystals, 83 quadrupole couplings of various elements lay typically 10% from the measured ones, and within 25% four times in five, though small ones can be far off."}, "notes": ["The gradients are for atoms at rest. Vzz is the tensor's principal value of largest size. A coupling is the size of eQVzz/h, for the isotope's tabulated quadrupole moment Q (Stone, IAEA, INDC(NDS)-0833, 2021).", "Spin–orbit coupling is left out, which can move the gradients at and beside In and Sn. In our tests it moved some heavy elements' by next to nothing, and Bi's in Bi₂Se₃ by over half."], "caution": "Some of these results are doubtful; see the notes after them.", "structure": {"cell": {"a": 4.496, "b": 4.612, "c": 4.914}, "sites": [["La", "1a", 0, 0, 0], ["In", "1g", 0, 0.5, 0.5], ["Sn", "1d", 0.5, 0, 0.5], ["Ge", "1f", 0.5, 0.5, 0]], "relaxed_in": "r²SCAN", "starting_structure": "a calculated one from the Alexandria database"}, "values": {"sites": {"La": {"Vzz_1e21_V_per_m2": 4.3, "asymmetry": 0.23, "isotope": "139La", "quadrupole_coupling_size_MHz": 21.4, "highest_NQR_line_MHz": 4.57}, "In": {"Vzz_1e21_V_per_m2": 7.89, "asymmetry": 0.47, "Vzz_axis": "along a", "isotope": "115In", "quadrupole_coupling_size_MHz": 147, "highest_NQR_line_MHz": 24.1}, "Sn": {"Vzz_1e21_V_per_m2": 17.2, "asymmetry": 0.43}, "Ge": {"Vzz_1e21_V_per_m2": 14.4, "asymmetry": 0.27, "isotope": "73Ge", "quadrupole_coupling_size_MHz": 68.2, "highest_NQR_line_MHz": 11.3}}}, "ground_state": {"method": "r²SCAN", "program": "dft", "energy_above_hull_meV_per_atom": 66, "magnetic_order": "none"}, "notes_on_the_results": {"notes": ["By Löwdin's projections, In's p orbital along the axis of Vzz holds 0.55 electrons, and the two across it 0.65 each on average. These counts move charge from anions to cations, so they compare only between sites with like neighbours, and to about 0.03 electron. In our tests an imbalance of under 0.2 electron followed the gradient poorly.", "At La, Sn and Ge, a coarser mesh of k-points may change the gradient by up to a quarter, or by 0.04 × 10²¹ V/m² where it is small."]}, "run_times": {"this_property": ["r²SCAN single point with electric field gradients, 2 runs (4 atoms): 16 s (3,744 k-points) and 28 s (9,792 k-points) on 16 vCPUs (AMD EPYC).", "r²SCAN single point (4 atoms, 2,000 k-points): 32 s on 4 vCPUs (AMD EPYC).", "Together these used 14 vCPU-minutes."]}}